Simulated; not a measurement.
{"formula": "In7Cr9S24", "space_group": "Cm", "property": "band gap", "method": {"name": "HSE06, without phonons or spin–orbit coupling", "program": "dft", "known_error": "In our tests on 44 magnetic insulators of 3d metals, HSE06 missed the measured gap, mostly an edge of absorption, by 0.7 eV on average, and was usually too wide."}, "notes": ["Whether the gap is direct is judged in the zone of the magnetic cell, which is twice as large as the crystal's primitive cell and folds its bands.", "HSE06 can open a false gap in a magnetic chalcogenide, pnictide or intermetallic compound of V, Cr, Fe, Co or Ni that is really a metal, or make a real gap far too wide: in one of our tests three times the measured one.", "HSE06 with spin–orbit coupling isn't set up here for magnets.", "Spin–orbit coupling, which is left out, may change this gap.", "The remaining notes are on the crystal's structure and ground state.", "r²SCAN can choose the wrong magnetic order, or give one to a crystal that really has none."], "structure": {"cell": {"a": 12.611, "b": 22.011, "c": 7.273, "beta": 124.75}, "sites": [["In", "2a", 0, 0, 0], ["In", "2a", 0.2465, 0, 0.7464], ["In", "2a", 0.612, 0, 0.8876], ["In", "4b", 0.245, 0.3329, 0.7427], ["In", "4b", 0.3607, 0.2421, 0.3553], ["Cr", "2a", 0.6253, 0, 0.367], ["Cr", "4b", 0.1271, 0.165, 0.3663], ["Cr", "4b", 0.1273, 0.1659, 0.8798], ["Cr", "4b", 0.3671, 0.0863, 0.3571], ["Cr", "4b", 0.37, 0.4176, 0.3733], ["S", "2a", 0.3671, 0, 0.575], ["S", "2a", 0.3882, 0, 0.1588], ["S", "2a", 0.859, 0, 0.5851], ["S", "2a", 0.8689, 0, 0.1507], ["S", "4b", 0.1029, 0.4236, 0.5941], ["S", "4b", 0.1059, 0.0913, 0.6051], ["S", "4b", 0.1147, 0.2376, 0.1123], ["S", "4b", 0.118, 0.2379, 0.6135], ["S", "4b", 0.1359, 0.0917, 0.1292], ["S", "4b", 0.1405, 0.42, 0.1624], ["S", "4b", 0.3555, 0.1577, 0.5896], ["S", "4b", 0.3559, 0.1591, 0.1071], ["S", "4b", 0.3868, 0.3391, 0.1577], ["S", "4b", 0.3892, 0.3373, 0.6151]], "relaxed_in": "r²SCAN", "starting_structure": "a calculated one from the Materials Project"}, "values": {"band_gap_eV": 1.48, "gap_type": "indirect, but nearly direct", "least_direct_gap_eV": 1.5, "band_gap_with_spin_orbit_eV": null}, "ground_state": {"method": "r²SCAN", "program": "dft", "energy_above_hull_meV_per_atom": 6, "band_gap_eV": 0.79, "magnetic_order": "antiferromagnetic"}, "run_times": {"this_property": ["HSE06 single point with band energies (80 atoms, 4 k-points, bands at 1 k-point, spin-polarised): 3.9 min on 32 vCPUs (AMD EPYC)."]}}